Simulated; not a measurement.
{"formula": "YMn4Al8", "space_group": "I4/mmm", "property": "relaxed structure and formation energy", "method": {"name": "r²SCAN", "program": "dft", "known_error": "On magnetic metals in our tests, it missed measured formation enthalpies by 0.08 eV per atom and volumes by 2% on average."}, "notes": ["A learned potential took the relaxation's first steps, and DFT finished it. No distortion of lower symmetry was looked for, except any that an order of spins or orbitals brings, so the crystal may be unstable against one.", "The hull is built from a list of measured and predicted phases of these elements, in the same method. Most of those were relaxed by a learned potential and then loosely by DFT, which in a few left the potential's cell as it was.", "In our tests the cohesive energies of 22 transition metals missed by 0.4 eV per atom on average, and a compound carries its elements' errors in proportion.", "The states at the Fermi level are averaged over about 0.1 eV.", "A label such as Al1 counts that element's sites, in the structure's order.", "Our list of phases has no other structure of this formula, so none was compared.", "A non-collinear magnetic order, of which none was calculated, may be lower.", "r²SCAN can give a metal moments that are too large, or that the real one lacks, and can choose the wrong order."], "caution": "Some of these results are doubtful; see the notes after them.", "structure": {"cell": {"a": 8.892, "c": 5.088}, "sites": [["Y", "2a", 0, 0, 0], ["Mn", "8f", 0.25, 0.25, 0.25], ["Al", "8i", 0.3421, 0, 0], ["Al", "8j", 0.2786, 0.5, 0]], "relaxed_in": "r²SCAN", "before_relaxation": {"source": "a calculated one from the Materials Project", "space_group": "I4/mmm", "cell": {"a": 8.822, "c": 5.208}, "sites": [["Y", "2a", 0, 0, 0], ["Mn", "8f", 0.25, 0.25, 0.25], ["Al", "8i", 0.342, 0, 0], ["Al", "8j", 0.2739, 0.5, 0]]}}, "values": {"formation_energy_eV_per_atom": -0.368, "energy_above_hull_meV_per_atom": 0, "cohesive_energy_eV_per_atom": 3.89, "band_gap_eV": 0.0, "states_at_fermi_level_per_eV_per_atom": 0.3, "unenhanced_sommerfeld_coefficient_mJ_per_K2_per_mol_of_atoms": 0.7, "density_g_per_cm3": 4.33, "volume_Å3_per_atom": 15.47, "magnetic_order": "antiferromagnetic", "kind_of_order_is_decided_in_this_method": true, "net_moment_μB_per_formula_unit": 0.0, "dimensions_of_bonding": 3, "is_polar": false, "nearest_neighbours_Å": {"Mn–Mn": 2.54, "Mn–Al": 2.57, "Y–Al": 3.04}, "neighbours": {"Y": "12 Al (4 at 3.04 and 8 at 3.22 Å) and 8 Mn at 3.39 Å", "Mn": "2 Mn at 2.54 Å, 8 Al (4 at 2.57 and 4 at 2.69 Å) and 2 Y at 3.39 Å [icosahedron]", "Al1": "4 Mn at 2.69 Å, 9 Al (5 at 2.76 to 2.85 and 4 at 3.23 Å) and 1 Y at 3.04 Å", "Al2": "4 Mn at 2.57 Å, 6 Al (2 at 2.76, 2 at 2.78 and 2 at 2.85 Å) and 2 Y at 3.22 Å [distorted icosahedron]"}, "lowest_mixture_of_other_formulas": [{"formula": "Mn3Al5", "space_group": "I4/mmm", "share_of_atoms": 0.615, "formation_energy_eV_per_atom": -0.283, "structure_is_from": "Alexandria"}, {"formula": "YAl2", "space_group": "Fd-3m", "share_of_atoms": 0.231, "formation_energy_eV_per_atom": -0.581, "structure_is_from": "the Materials Project"}, {"formula": "MnAl", "space_group": "P4/mmm", "share_of_atoms": 0.154, "formation_energy_eV_per_atom": -0.324, "structure_is_from": "the Materials Project"}], "energy_above_that_mixture_meV_per_atom": -9}, "notes_on_the_results": {"notes": ["The formation energy is relative to hcp Y (ferromagnetic in r²SCAN, unlike the real metal; the moments lower it by about 40 meV per atom), antiferromagnetic δ-Mn (lower in r²SCAN than its usual form) and fcc Al.", "The relaxed crystal is itself among the listed phases, one from the Materials Project, and the Materials Project or the COD lists a sample in its space group.", "Against the structure on which the magnetic orders were first compared, the lowest one's relaxation strains the crystal by up to 2.3%."]}, "run_times": {"relaxation_and_ground_state": ["r²SCAN single point, 3 runs (13 atoms): from 6 s (256 k-points, light settings) to 34 s (256 k-points, spin-polarised, light settings) on 4 vCPUs (AMD EPYC), summing to 48 s.", "r²SCAN single point, 12 runs (spin-polarised): from 7 s (13 atoms, 256 k-points, light settings) to 82 s (52 atoms, 64 k-points, light settings) on 16 vCPUs, summing to 5.7 min.", "r²SCAN relaxation, 3 runs (spin-polarised): from 24 s (13 atoms, 180 k-points, 5 steps) to 93 s (13 atoms, 180 k-points, 6 steps) on 16 vCPUs, summing to 3.4 min.", "r²SCAN single point with band energies (26 atoms, 250 k-points, bands at 77 k-points, spin-polarised): 75 s on 16 vCPUs (AMD EPYC).", "Together these used 2.8 vCPU-hours."]}}